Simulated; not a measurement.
{"formula": "Y3Ag3TeS8", "space_group": "R-3m", "property": "phonon spectrum", "method": {"name": "harmonic phonons by finite displacements in r²SCAN", "program": "The DFT code for the forces and phonopy 4.13 for the dynamical matrices, with our own scripts for the force constants, their interpolation and the sums", "known_error": "In our tests of r²SCAN on insulators without moments, the highest optical frequency at Γ, without any longitudinal shift, was typically 1.3% from the measured one (91 crystals) and the entropy at 298 K 1.2% (62), with nine in ten within about 6 and 4%, but one soft polar mode was 30% too low. Those tests had phonopy's usual interpolation, and not this one, which hasn't been tested against measurement. It's least sure for the softest sound waves, which it can make too stiff or too soft, and so for the displacements, above all in layers, chains or molecules."}, "notes": ["The force constants are from frozen waves at 4 distinct wavevectors, on a superlattice that is at least 15 Å across.", "The LO–TO splitting is from Born charges and ε∞ found by perturbation theory with r²SCAN.", "The optical frequencies at Γ are without the shift of the longitudinal modes.", "The sums over the modes are given whether or not the crystal survives to each temperature, and leave out anharmonicity and thermal expansion.", "An instability between the calculated wavevectors could be missed, as could a weak one to a uniform strain.", "The Debye temperature is that of a Debye spectrum with the same mean frequency, and can lie far from the usual one, which rests on the sound waves.", "Wavevectors q are in the reciprocal axes of the conventional cell.", "The values leave out spin–orbit coupling.", "The remaining notes are on the crystal's structure and ground state.", "r²SCAN puts Cu's and Ag's filled d levels too high, so such a compound's gap is typically 0.6 to 1.1 eV too narrow, and can close."], "values": {"has_imaginary_modes": false, "highest_frequency_cm-1": 306, "optical_frequencies_at_gamma_cm-1": [18, 22, 22, 35, 35, 46, 48, 48, 50, 71, 71, 83, 96, 96, 98, 129, 130, 130, 174, 174, 193, 194, 194, 200, 201, 201, 204, 204, 204, 224, 227, 227, 248, 248, 251, 251, 256, 256, 264, 283, 291, 291], "highest_longitudinal_frequency_at_gamma_cm-1": 304, "frequencies_at_zone_boundary_cm-1": {"q = (0, 0, 3/2)": [22, 22, 24, 29, 29, 41, 41, 58, 58, 61, 74, 76, 78, 78, 86, 92, 92, 93, 121, 121, 141, 168, 168, 193, 195, 195, 210, 210, 213, 218, 223, 223, 228, 228, 232, 232, 232, 237, 246, 264, 264, 271, 284, 284, 306], "q = (1/2, 0, 1/2)": [23, 28, 32, 34, 34, 39, 41, 44, 53, 53, 60, 66, 67, 72, 73, 105, 116, 123, 126, 139, 154, 158, 162, 193, 196, 206, 207, 212, 220, 220, 221, 225, 228, 229, 231, 234, 234, 235, 246, 264, 267, 273, 278, 298, 304], "q = (0, 1/2, 1)": [24, 25, 27, 29, 36, 41, 44, 51, 57, 59, 69, 76, 79, 82, 84, 103, 121, 126, 130, 136, 156, 165, 168, 178, 196, 202, 204, 204, 222, 225, 228, 229, 232, 233, 234, 239, 240, 246, 252, 253, 268, 273, 278, 279, 282]}, "dispersion_cm-1": {"(ζ, 0, 0)": {"ζ = 0": [0, 0, 0, 18, 22, 22, 35, 36, 46, 48, 50, 52, 71, 76, 83, 96, 97, 98, 129, 130, 154, 174, 181, 193, 194, 194, 200, 201, 204, 204, 204, 224, 227, 227, 248, 248, 251, 251, 255, 256, 264, 283, 291, 291, 304], "ζ = 3/4*": [23, 28, 29, 35, 38, 40, 44, 51, 53, 60, 65, 76, 76, 79, 83, 88, 106, 109, 124, 137, 149, 167, 175, 180, 196, 205, 208, 210, 212, 219, 222, 222, 227, 227, 229, 235, 238, 245, 249, 257, 259, 273, 283, 292, 297], "ζ = 3/2": [24, 25, 27, 29, 36, 41, 44, 51, 57, 59, 69, 76, 79, 82, 84, 103, 121, 126, 130, 136, 156, 165, 168, 178, 196, 202, 204, 204, 222, 225, 228, 229, 232, 233, 234, 239, 240, 246, 252, 253, 268, 273, 278, 279, 282]}, "(ζ, ζ, 0)": {"ζ = 0": [0, 0, 0, 18, 22, 22, 35, 36, 46, 48, 50, 52, 71, 76, 83, 96, 97, 98, 129, 130, 154, 174, 181, 193, 194, 194, 200, 201, 204, 204, 204, 224, 227, 227, 248, 248, 251, 251, 255, 256, 264, 283, 291, 291, 304], "ζ = 1/3*": [22, 26, 30, 32, 38, 42, 42, 48, 53, 57, 65, 71, 77, 84, 87, 91, 123, 124, 145, 148, 151, 154, 169, 174, 201, 205, 211, 212, 216, 218, 220, 223, 227, 231, 232, 238, 239, 248, 249, 260, 268, 271, 278, 285, 293], "ζ = 1/2": [24, 25, 27, 29, 36, 41, 44, 51, 57, 59, 69, 76, 79, 82, 84, 103, 121, 126, 130, 136, 156, 165, 168, 178, 196, 202, 204, 204, 222, 225, 228, 229, 232, 233, 234, 239, 240, 246, 252, 253, 268, 273, 278, 279, 282]}, "(0, 0, ζ)": {"ζ = 0": [0, 0, 0, 18, 22, 22, 35, 35, 48, 48, 49, 71, 71, 74, 83, 96, 96, 98, 129, 130, 130, 174, 174, 193, 194, 194, 200, 201, 201, 204, 204, 204, 224, 227, 227, 248, 248, 251, 256, 256, 263, 283, 291, 291, 299], "ζ = 3/4*": [16, 16, 21, 28, 28, 40, 40, 46, 51, 51, 58, 75, 75, 77, 86, 94, 94, 96, 126, 126, 134, 171, 171, 191, 197, 197, 204, 204, 208, 209, 209, 212, 222, 226, 226, 247, 247, 247, 255, 255, 256, 277, 289, 289, 303], "ζ = 3/2": [22, 22, 24, 29, 29, 41, 41, 58, 58, 61, 74, 76, 78, 78, 86, 92, 92, 93, 121, 121, 141, 168, 168, 193, 195, 195, 210, 210, 213, 218, 223, 223, 228, 228, 232, 232, 232, 237, 246, 264, 264, 271, 284, 284, 306]}}, "density_of_states": {"bin_width_cm-1": 20, "percent_of_modes": [0, 12, 10, 8, 5, 3, 5, 3, 5, 4, 11, 14, 8, 5, 6, 0]}, "mean_frequency_cm-1": 156, "mean_frequency_by_element_cm-1": {"Ag": 43, "Y": 135, "Te": 122, "S": 211}, "debye_temperature_of_the_mean_frequency_K": 300, "widest_gap_cm-1": 0, "zero_point_energy_meV_per_atom": 29.1, "vibrational_free_energy_meV_per_atom": {"50 K": 28, "100 K": 21, "200 K": -3, "298 K": -38, "600 K": -188, "1000 K": -447}, "vibrational_entropy_J_per_K_mol_atoms": {"50 K": 7.4, "100 K": 16.1, "200 K": 29.6, "298 K": 38.7, "600 K": 55.6, "1000 K": 68.2}, "isochoric_heat_capacity_J_per_K_mol_atoms": {"50 K": 9.1, "100 K": 16.3, "200 K": 21.9, "298 K": 23.5, "600 K": 24.6, "1000 K": 24.8}, "isochoric_specific_heat_at_298_K_J_per_g_K": 0.362, "mean_on_site_force_constant_N_per_m": {"Ag": 16, "Y": 121, "Te": 146, "S": 91}, "rms_displacement_along_one_axis_at_298_K_Å": {"Ag": 0.237, "Y": 0.116, "Te": 0.103, "S": 0.115}, "rms_displacement_along_one_axis_at_0_K_Å": {"Ag": 0.066, "Y": 0.044, "Te": 0.039, "S": 0.055}, "rms_displacement_by_axis_at_298_K_Å": {"Ag": {"c": 0.213, "perpendicular to c": 0.249}, "Y": {"c": 0.149, "perpendicular to c": 0.095}, "Te": {"c": 0.105, "perpendicular to c": 0.103}, "S": {"c": 0.118, "perpendicular to c": 0.113}}}, "structure": {"cell": {"a": 7.95, "c": 18.737}, "sites": [["Ag", "9d", 0.5, 0, 0.5], ["Y", "9e", 0.5, 0, 0], ["Te", "3a", 0, 0, 0], ["S", "6c", 0, 0, 0.2542], ["S", "18h", 0.1614, 0.8386, 0.0786]], "relaxed_in": "r²SCAN", "starting_structure": "a calculated one from the Alexandria database"}, "ground_state": {"method": "r²SCAN", "program": "dft", "energy_above_hull_meV_per_atom": 51, "magnetic_order": "none"}, "notes_on_the_results": {"notes": ["For the interpolation, each force constant, apart from the dipoles' part, which is summed by Ewald's method, is shared among its pair's periodic images, with weights that fall as the seventh power of their distance, and the shares are then adjusted to meet Born and Huang's conditions of rotational invariance and zero stress. That leaves the modes at the superlattice's own wavevectors as they were calculated.", "The zone's boundary is listed only where a wave doubles the cell. The softest mode there has 40% of its kinetic energy on Y, 36% on S and 24% on Te, and moves the atoms mostly perpendicular to c. Te moves furthest.", "The spectrum has no gap wider than 6 cm⁻¹.", "The dispersion's lines are in the reciprocal axes of the conventional cell, and run from Γ up to the wave that doubles the primitive cell. A point with * is interpolated, which is least sure for the lowest branches, and can make a real mode imaginary, or an imaginary one real. At ζ = 0 the longitudinal modes have their shift for that direction."]}, "run_times": {"this_property": ["r²SCAN single point (15 atoms, 4×4×4 k-mesh): 10 s on 4 vCPUs (AMD EPYC).", "r²SCAN single point, 49 runs: from 9 s (15 atoms, 4×4×4 k-mesh) to 59 s (30 atoms, 32 k-points) on 16 vCPUs, summing to 16 min.", "r²SCAN DFPT permittivity and Born charges with their ground state (15 atoms, 50 k-points, further k-points of its own for the field's response): 22 s on 16 vCPUs (AMD EPYC).", "phonopy, phonon spectrum and thermal properties from given force constants (15 atoms): 2 s on 4 vCPUs (AMD EPYC).", "phonopy, phonon spectrum and thermal properties from given force constants (15 atoms): 6 s on 1 vCPU (Intel Xeon).", "phonopy, phonon density of states from given force constants (15 atoms): 1 s on 1 vCPU (Intel Xeon).", "phonopy, phonon dispersion from given force constants (15 atoms): 1 s on 1 vCPU (Intel Xeon).", "Together these used 4.3 vCPU-hours."]}}